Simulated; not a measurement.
{"formula": "ScPd3", "space_group": "P6_3/mmc", "property": "Bader charges", "method": {"name": "r²SCAN, with Bader's analysis of the density", "program": "our DFT code", "known_error": "In our tests on over 100 crystals, our DFT code's and VASP's mean charges of an element differed by 0.01 e in the median, and by about 0.3 e at most, in perchlorates, where our DFT code's match a calculation with all the electrons."}, "notes": ["A Bader charge is not an oxidation state: in a salt it's usually smaller, and in an alloy it also counts how the atoms share the space.", "Our own script averages the atoms' charges, and gives any maximum of the density on a bond between two like atoms of a non-metal or metalloid to those atoms.", "Electrons between the atoms, as in an electride, count as an atom's unless the density has a maximum there."], "structure": {"cell": {"a": 5.675, "c": 4.53}, "sites": [["Sc", "2c", "1/3", "2/3", 0.25], ["Pd", "6h", 0.8341, 0.6682, 0.25]], "relaxed_in": "r²SCAN", "starting_structure": "a calculated one from the Alexandria database"}, "values": {"mean_charges_e": {"Sc": 1.67, "Pd": -0.56}, "mean_basin_volumes_Å3": {"Sc": 9.9, "Pd": 17.8}}, "ground_state": {"method": "r²SCAN", "program": "our DFT code", "energy_above_hull_meV_per_atom": 20, "magnetic_order": "none"}, "notes_on_the_results": {"notes": ["The remaining notes are on the crystal's structure and ground state.", "The crystal lies 20 meV per atom above another structure of this formula, a measured one (COD 1523568) in space group Pm-3m."]}, "run_times": {"this_property": ["Our DFT code, r²SCAN single point with Bader charges (8 atoms, 891 k-points): 12 s on 4 vCPUs (AMD EPYC)."]}}